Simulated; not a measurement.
{"step": "cyclo[CH(SiI2)CHCHCHCH]* → (Cp)* + SiI2*", "abbreviations": {"Cp": "cyclopentadienyl, C5H5"}, "face": "NiSi(111)", "about": "Part of a network of reactions for the thermal atomic layer deposition of NiSi on itself. The slab was cut from the crystal at rev-vdW-DF2's lattice (a = 5.156, b = 3.364, c = 5.600 Å), and is 8.2 Å thick, with its lowest 57% of atoms held and Ni and Si outermost. In rev-vdW-DF2 it had the lowest surface energy, by only 1 to 3%, of 39 endings of 9 low-index faces that aren't polar, each in its smallest cell, at chemical potentials midway between those of the film's equilibria with its two neighbouring solids. In rev-vdW-DF2's tests of this slab with Cl, CO and an adatom, a finer k-mesh than the energies' moved an energy of adsorption by up to 0.01 eV (0.8%), a wider cell (where the site was the same) by 0.009 eV (0.7%), and more held layers by 0.03 eV (2.3%), where the percentages are of those energies' mean size.", "method": "Plane-wave PAW DFT in our DFT code. rev-vdW-DF2 made the structures and vibrations, from starts that learned potentials proposed, and r²SCAN+rVV10, optB88-vdW and RPBE are single points on those structures. optB88-vdW is close kin to rev-vdW-DF2, so their agreement shows little, and RPBE has no dispersion, so it binds large fragments too weakly. A star marks what is adsorbed. Each fragment is alone in its cell on a clean face, where a film that grows is crowded and rough. Energies are electronic, with no zero-point energy unless they say so. The slab is Ni42Si48, with its lowest 51 atoms held, in a cell of 1.16 nm² by 25 Å, with a dipole correction. Its k-mesh is 2×2 shifted for structures and 3×3 shifted for energies, which are extrapolated from a Gaussian smearing of 0.2 eV. Each energy had a search for lower electronic states. rev-vdW-DF2's also tested for a magnet, and the other methods have spin only where it found one. Wavenumbers are with the slab held still, so by the reduced mass the stretch of a bond to one of its atoms is too low, by up to about half where that atom is much the lighter. Reactants and products are each at their lowest found, and apart, from runs that aren't among those timed here. Atoms count as bonded within 1.22 times the sum of their covalent radii plus 0.1 Å, and hollows of different stacking aren't told apart.", "search": "The learned potential PET-MAD began 18 scans and 40 guesses with the bonds half made, and refined the lowest, which it also tried at 24 other places. Another learned potential climbed from 32 copies of the lowest tops. DFT tried 2 of the lowest paths, and a lower one may exist. Moves between sites and conformers are taken to be faster than the step. One calculator jumped between all these structures, which is the likely cause of any warning on its trajectory's energy.", "known_errors": ["Against 15 barriers of small molecules on Ru, Rh, Ir and NiAl, derived from measurements (three are those of functionals that match molecular beams, one of them RPBE), the mean absolute error was 0.41 eV (46% of the mean size) in rev-vdW-DF2, 0.50 (55%) in r²SCAN+rVV10, 0.35 (39%) in optB88-vdW and 0.16 (18%) in RPBE. On average rev-vdW-DF2 put the 7 from the gas 0.56 eV (77%) too low, the 5 splittings on the surface 0.29 eV (31%) too low and the 3 recombinations 0.28 eV (22%) too high. In rev-vdW-DF2, 29 differences between them of over 0.2 eV (0.87 on average) were 58% off, and 86% had the right sign. So rev-vdW-DF2 missed our pass mark (0.2 eV and 25%, with differences under 50% off and 85% right in sign). RPBE met it. Trends between faces are barely tested. No measured case had a halogen, a precursor or a large ligand, or was on Mo or a silicide.", "A random 162 steps were searched again on PET-MAD alone, about three times as hard and from another seed. In rev-vdW-DF2 its top was over 0.1 eV lower (about 14% of a typical barrier) in 24, and that much higher in 11. Only 10 of the lower ones were converged saddles that lead to the products, and those were at most 0.5 eV lower.", "As a test of the program alone, VASP made r²SCAN+rVV10 single points on the same structures for 1099 steps of smaller fragments without spin. Its barriers differed from our DFT code's by a mean 0.004 eV (0.6% of their mean size), and by at most 0.03."], "outcome": "The top is a saddle that was converged on DFT's forces, with a negative curvature along its mode. DFT relaxations from its two sides gave the structures before and after it. Those could stop at 0.05 eV/Å, so either may be a shelf and no true minimum.", "top_above_the_reactants_eV": {"rev-vdW-DF2": 0.57, "r²SCAN+rVV10": 0.61, "optB88-vdW": 0.54, "RPBE": 0.54, "range": "0.07 eV, 12% of their mean size (0.07 eV without RPBE)"}, "reaction_energy_eV": {"rev-vdW-DF2": -0.35, "r²SCAN+rVV10": -0.63, "optB88-vdW": -0.26, "RPBE": -0.48, "range": "0.37 eV, 86% of their mean size (0.37 eV without RPBE)", "signs": "agree"}, "rates": {"about": "By transition-state theory, at kT/h over the highest in free energy of the top and the two sides, with no tunnelling, diffusion or count of equivalent paths. Where two fragments meet, a constant is per site, and is to be multiplied by both coverages. The adsorbate's atoms vibrate harmonically on a rigid slab, with imaginary modes and those under 50 cm⁻¹ raised to that, which understates the entropy of what is loosely bound.", "°C": [200, 300, 400], "forward": {"rev-vdW-DF2_zero_point_change_to_the_top_eV": -0.03, "rev-vdW-DF2_prefactor_over_the_top_at_300_°C_per_s": "3.3e+13", "log10_rate_constant_per_s": {"rev-vdW-DF2": [7.6, 8.7, 9.5], "r²SCAN+rVV10": [7.2, 8.4, 9.2], "optB88-vdW": [8.0, 9.0, 9.7], "RPBE": [8.0, 9.1, 9.8], "range": [0.8, 0.7, 0.6], "range_without_RPBE": [0.8, 0.6, 0.5]}}, "backward": {"rev-vdW-DF2_zero_point_change_to_the_top_eV": -0.01, "rev-vdW-DF2_prefactor_over_the_top_at_300_°C_per_s": "4.9e+12", "log10_rate_constant_per_s": {"rev-vdW-DF2": [3.0, 4.7, 5.9], "r²SCAN+rVV10": [-0.5, 1.8, 3.5], "optB88-vdW": [4.3, 5.8, 6.8], "RPBE": [1.9, 3.8, 5.2], "range": [4.8, 4.0, 3.3], "range_without_RPBE": [4.8, 4.0, 3.3]}}}, "in_rev-vdW-DF2": {"apart": {"cyclo[CH(SiI2)CHCHCHCH]*": "I to 1 Si; Si to 1 Ni; C to 1 Si (×4)", "(Cp)*": "C to 1 Si (×3)", "SiI2*": "I to 1 Si; Si to 1 Ni and 3 Si"}, "along_the_path": {"before": {"eV_against_the_top_on_the_structures_mesh": -0.05, "parting_Si2–C4_Å": 2.03, "bonded": "Si to 1 Ni and 1 Si; C to 1 Si (×3)"}, "top": {"eV_against_the_top_on_the_structures_mesh": 0.0, "parting_Si2–C4_Å": 2.38, "bonded": "Si to 1 Ni and 1 Si; C to 1 Si (×3)"}, "after": {"eV_against_the_top_on_the_structures_mesh": -0.12, "parting_Si2–C4_Å": 3.11, "bonded": "Si to 1 Ni and 1 Si; C to 1 Si (×3)"}}, "at_the_top": {"bonds_to_the_slab_Å": {"Si2–Ni(s)": [2.2], "Si2–Si(s)": [2.69], "C6–Si(s)": [1.98], "C8–Si(s)": [1.92], "C10–Si(s)": [2.04]}, "own_bonds_Å": {"I1–Si2": 2.56, "Si2–I3": 2.54, "Si2–C4": 2.38, "C4–C6": 1.52, "C6–C8": 1.56, "C8–C10": 1.55, "C4–C12": 1.39, "C10–C12": 1.45}, "bader_charge_e": -1.51, "bader_charges_e": {"I1": -0.42, "Si2": 0.93, "I3": -0.43, "C4": -0.18, "C6": -0.56, "C8": -0.59, "C10": -0.48, "C12": -0.03}, "work_function_eV": {"clean": 4.92, "with_it": 4.54}, "d_band_centre_of_the_bonded_atoms_when_clean_eV": -2.02, "largest_move_of_a_slab_atom_Å": 0.34, "wavenumbers_cm-1": "114i 15 40 45 56 67 101 158 195 232 290 310 331 369 397 579 641 715 743 803 851 874 915 957 993 1014 1017 1063 1093 1155 1202 1228 1304 1434 2893 2973 2984 3080 3107", "structure_Å": "I1 0.00 0.00 3.07; Si2 0.00 2.22 1.80; I3 1.91 3.47 2.91; C4 -2.07 2.91 2.73; H5 -1.95 2.18 3.53; C6 -3.17 2.79 1.68; H7 -4.00 2.16 2.03; C8 -3.59 4.27 1.47; H9 -4.35 4.57 2.22; C10 -2.27 5.04 1.79; H11 -2.38 6.11 2.00; C12 -1.69 4.24 2.85; H13 -0.97 4.62 3.58; Si(s) 0.95 0.88 -0.34; Ni(s) -0.44 2.78 -0.28; Si(s) -2.63 2.15 -0.11; Si(s) -4.38 4.56 -0.26; Si(s) -1.22 5.04 0.05"}}, "notes_on_the_results": {"doubts": ["SiI2* moves an atom of the slab by 0.88 Å, so it doesn't simply lie on the face as that was cut."]}, "run_times": ["a search for a fragment's poses with the learned potential PET-MAD (103 atoms): 836 s on 16 vCPUs (AMD EPYC).", "a search for a step's saddles with the learned potential PET-MAD (103 atoms): 2,084 s on 16 vCPUs (AMD EPYC).", "rev-vdW-DF2 search for a saddle and its ends in our DFT code, with the learned potential PET-MAD choosing the steps, 2 runs (103 atoms): 493 to 612 s each on 16 vCPUs (Intel Xeon).", "rev-vdW-DF2 relaxation of a slab in our DFT code (90 atoms): 40 s on 16 vCPUs (AMD EPYC).", "rev-vdW-DF2 single point on a slab in our DFT code, with a search for lower electronic states, 3 runs (90 to 103 atoms): 27 to 280 s each on 16 vCPUs (AMD EPYC).", "r²SCAN+rVV10 single point on a slab in our DFT code, with a search for lower electronic states, 2 runs (90 to 103 atoms): 126 to 284 s each on 16 vCPUs (AMD EPYC, Intel Xeon).", "optB88-vdW single point on a slab in our DFT code, with a search for lower electronic states, 2 runs (90 to 103 atoms): 44 to 52 s each on 16 vCPUs (AMD EPYC).", "RPBE single point on a slab in our DFT code, with a search for lower electronic states, 2 runs (90 to 103 atoms): 29 to 42 s each on 16 vCPUs (AMD EPYC).", "searches for saddles and their ends with a learned potential, and not DFT (103 atoms): 30 s on one shared H100.", "rev-vdW-DF2 force constants of an adsorbate by finite differences in our DFT code, 3 runs (103 atoms): 420 to 1,092 s each on 16 vCPUs (AMD EPYC, Intel Xeon)."]}